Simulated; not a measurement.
{"formula": "Y2C", "space_group": "R-3m", "property": "barrier to an atom's migration", "of": {"atom": "Y", "mechanism": "vacancy", "path": "the easiest"}, "method": {"name": "r²SCAN+rVV10 in a supercell, on paths from nudged elastic bands in the learned potential PET-OMat", "program": "The DFT code, with UPET 0.3.1 and ASE 3.30 for the paths", "known_error": "For vacancies in eight pure metals in our tests, plain r²SCAN missed measured barriers by 0.12 eV on average."}, "notes": ["The barrier is the least energy, above the lowest form of one isolated vacancy, at which the hops that were found join into an endless path. The energy to make the vacancy, its binding to other defects, and zero-point motion are left out.", "The supercell has 48 atoms and repeats every 10.3 Å, with the crystal's lattice held. The vacancy is neutral, since the crystal is a metal.", "The potential's own figures and the size corrections come from structures that the learned potential PET-OMat relaxed and DFT didn't. The potential was trained on PBE.", "Each energy has its own size correction, for the strain between the defect and its periodic copies, which the potential finds in a cell of 192 atoms.", "PET-OMat takes no spins as input, and learned mostly from parallel ones.", "The search follows a limited number of forms and hops, and can miss a lower path.", "Fixed settings of the search for hops, unless a run says otherwise: BFGS relaxes the defect's forms to 0.015 eV/Å or for 150 steps, whichever comes first. Each hop is first relaxed halfway along, in up to 5 of the roomiest ways past the atoms in between. Only hops that may bear on a barrier, and a few more, get a band, by one of those ways. Another way gets one only if its middle lies below that band's top, so a lower way can be missed. A band starts with 5 to 9 images between its ends, and has springs of 1 eV/Å² and the improved tangent. FIRE moves it to 0.3 eV/Å or for 25 steps, and then, with its top image climbing and looser limits for the others, to 0.04 eV/Å or for 80 steps. A band that passes a resting place is split there. A top image that hasn't settled is then moved on its own, by BFGS. A hop is given up if its ends relax to other places, if over 0.12 eV/Å is left on its top image, or if an atom jumps over 2.2 Å between images. In a larger cell BFGS relaxes each form and saddle to 0.01 eV/Å or for 110 steps, with a saddle kept from moving along its band. Any band still running 120 minutes into the search is stopped, and so is any relaxation at 180 minutes.", "Fixed settings of DFT's correction of a hop: it takes up to 10 quasi-Newton steps, which start from the potential's force constants and move no atom over 0.2 Å. They end once the next is predicted to change the energy by under 0.02 eV, or 0.06 after the last that is allowed, and that change is added. A saddle whose first forces reach 0.15 eV/Å (rms) is also tested by a step off it, if any step is left."], "caution": "The crystal's structure or ground state is in some doubt; see the notes after the results.", "values": {"barrier_eV": 1.38, "path_crosses_the_crystal": "in the ab plane", "hops_calculated_in_DFT": [{"between": "two Y sites", "length_Å": 3.61, "direction": "along a", "saddle_above_the_lowest_form_eV": 1.38}, {"between": "two Y sites", "length_Å": 3.4, "saddle_above_the_lowest_form_eV": 1.47}], "neighbours_of_the_moving_atom": {"at_the_limiting_saddle": "1 C at 2.22 Å, 2 more C at 2.92 Å and 3 Y at 3.01 to 3.41 Å", "nearest_other_atom_there": "Y at 3.64 Å", "nearest_C_there_had_they_not_moved": "1.95 Å", "nearest_C_when_it_is_on_its_lattice_site": "3 at 2.48 Å"}, "size_correction_in_the_barrier_eV": -0.06, "by_the_learned_potential_alone": {"barrier_eV": 1.39, "energies_along_the_limiting_hop_without_size_correction_eV": [0.0, 0.33, 0.85, 1.27, 1.45, 1.28, 0.87, 0.34, 0.0], "limiting_hop_bows_by_Å": 0.3}}, "structure": {"cell": {"a": 3.609, "c": 18.311}, "sites": [["Y", "6c", 0, 0, 0.2601], ["C", "3a", 0, 0, 0]], "relaxed_in": "r²SCAN+rVV10", "starting_structure": "a measured one from the Crystallography Open Database"}, "ground_state": {"method": "r²SCAN+rVV10", "program": "dft", "energy_above_hull_meV_per_atom": 0, "magnetic_order": "ferromagnetic"}, "notes_on_the_results": {"notes": ["For the vacancy, DFT's energy is that of a structure which the potential relaxed and DFT didn't, since DFT's forces on it were already small.", "The supercell's net moment is 5.5 μB with the vacancy at rest, and 4.4 at the saddle. Each was started from one pattern of spins, and other states of the spins or orbitals, which weren't searched, could shift the barrier.", "On the potential's vacancy and saddle, r²SCAN+rVV10 found forces of 0.08 eV/Å (rms). Relaxing the saddle in r²SCAN+rVV10 moved atoms by up to 0.13 Å. That took 1 step for the saddle.", "Of 5 candidate hops, the potential has a finished band for 3. With no correction for the cell's size, it has the limiting hop's top at 1.45 eV. The lowest hop that this calculation left to the potential is one of 4.01 Å along ⟨2 −2 1⟩, with its top at 2.67 eV. Those with no finished band include one of 4.96 Å, whose roughly relaxed middle lies at 4.68 eV.", "Joining hops into one network in all three directions takes 2.72 eV, by a calculation that rests partly on structures which only the potential relaxed.", "In the supercell the potential has 1.45 eV for the saddle that limits its own easiest path, and on the same structures, with no atom moved, a second potential, MACE-MPA-0, has 1.49 eV.", "The remaining notes are on the crystal's structure and ground state.", "Learned potentials relaxed some other structures of this formula and put them higher, and DFT didn't calculate them, so one may still be lower.", "DFT often gives a metal weak moments that the real one lacks, so this one's may not be real."]}, "run_times": {"this_property": ["The learned potential PET-OMat, relaxations and nudged elastic bands for a vacancy's hops, then single points of the smaller cell in MACE-MPA-0 (47 atoms, at least 3 paths, minima and saddles relaxed again with 191 atoms): 84 s on 16 vCPUs (AMD EPYC).", "The learned potential PET-OMat, finite-difference Hessian to precondition DFT's steps, 3 runs (47 atoms): 24 to 40 s each on 4 vCPUs (AMD EPYC), summing to 1.7 min.", "r²SCAN+rVV10 single point, 6 runs (47 atoms, 54 k-points, spin-polarised): 2.7 to 7.5 min each on 16 vCPUs (AMD EPYC), summing to 32 min.", "Together these used 9.1 vCPU-hours."]}}